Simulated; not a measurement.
{"series": "Permittivity and gap: perovskite SrMO₃ with 1 Mg for M and 1 O vacancy in 8 formula units, in the lowest arrangement found, stress-free", "what_changes": "M", "about": "These values are gathered from the members' own records, and the series may have further members that aren't given here. A pair of members is compared in the methods that have both. The methods disagree on it if two put it in opposite orders, each by more than any stated margin, and it's otherwise too close to tell if one is within that margin. Signs are counted likewise. A percentage is null where the mean size is within the margin. Agreement between methods doesn't show that they're right.", "quantities": [{"quantity": "1000 over the mean static permittivity", "methods_and_checks": [{"for": ["Hf", "Zr"], "about": "DFT in VASP at 0 K, in small ordered cells, from structures that the learned potential PET-MAD proposed. Each functional has its own relaxations. A ferroelectric cell's permittivity is that of one frozen domain. So a dopant or strain that makes it more polar can lower it here, and yet raise it at room temperature, by bringing the Curie point nearer. No such permittivity has a check against measurements. Of the checks against measurements that bear on such cells, r²SCAN+rVV10 passed 2 and missed 1, as the members' records say. It missed the check of changes with doping and alloying. A doped cell is one arrangement in one shape of cell, either of which can decide the sign of a change."}, {"for": ["Ti"], "about": "DFT in VASP at 0 K, in small ordered cells, from structures that the learned potential PET-MAD proposed. Each functional has its own relaxations. A ferroelectric cell's permittivity is that of one frozen domain. So a dopant or strain that makes it more polar can lower it here, and yet raise it at room temperature, by bringing the Curie point nearer. No such permittivity has a check against measurements. Of the checks against measurements that bear on such cells, r²SCAN+rVV10 passed 2 and missed 3, as the members' records say. It missed the check of changes with doping and alloying. A doped cell is one arrangement in one shape of cell, either of which can decide the sign of a change. Undoped SrTiO₃ is slightly ferroelectric here in r²SCAN+rVV10 and PBEsol, but not in the LDA, so a change that undoes this can raise its permittivity. The real crystal isn't polar even when cold, because of its ions' quantum motion, which is left out here."}], "agreement": {"margin": 0.5, "all methods": {"on_each_pair's_order": {"agree": 3, "disagree": 0}}, "LDA against r²SCAN+rVV10": {"on_each_pair's_order": {"agree": 3, "disagree": 0}, "mean_difference": 2.0, "mean_absolute_difference_as_percent_of_the_mean_size": 7.7}}}, {"quantity": "the permittivity between fields of ±1 MV/cm along the most polarisable axis", "methods_and_checks": [{"for": ["Hf", "Zr"], "about": "DFT in VASP at 0 K, in small ordered cells, from structures that the learned potential PET-MAD proposed. Each functional has its own relaxations. For such cells it has no check against measurements. A doped cell is one arrangement in one shape of cell, either of which can decide the sign of a change."}, {"for": ["Ti"], "about": "DFT in VASP at 0 K, in small ordered cells, from structures that the learned potential PET-MAD proposed. Each functional has its own relaxations. Of the checks against measurements that bear on such cells, r²SCAN+rVV10 passed none and missed 1, as the members' records say. A doped cell is one arrangement in one shape of cell, either of which can decide the sign of a change."}], "agreement": {"margin": 3.4, "all methods": {"on_each_pair's_order": {"agree": 3, "disagree": 0}}, "LDA against r²SCAN+rVV10": {"on_each_pair's_order": {"agree": 3, "disagree": 0}, "mean_difference": -14.4, "mean_absolute_difference_as_percent_of_the_mean_size": 20.1}}}, {"quantity": "the gap, in eV", "methods_and_checks": ["DFT in VASP at 0 K, in small ordered cells, from structures that the learned potential PET-MAD proposed. Each functional has its own relaxations, but for the hybrids and any G₀W₀, which are on the r²SCAN+rVV10 structures. Of the checks against measurements that bear on such cells, HSE06 passed 1 and missed none, as the members' records say. A doped cell is one arrangement in one shape of cell, either of which can decide the sign of a change."], "agreement": {"margin": 0.02, "all methods": {"on_each_pair's_order": {"agree": 2, "disagree": 0, "too_close_to_tell": 1}}, "LDA against r²SCAN+rVV10": {"on_each_pair's_order": {"agree": 3, "disagree": 0}, "mean_difference": -0.31, "mean_absolute_difference_as_percent_of_the_mean_size": 10.4}, "HSE06 against r²SCAN+rVV10": {"on_each_pair's_order": {"agree": 3, "disagree": 0}, "mean_difference": 1.09, "mean_absolute_difference_as_percent_of_the_mean_size": 36.5}, "dielectric-dependent hybrid against r²SCAN+rVV10": {"on_each_pair's_order": {"agree": 2, "disagree": 0, "too_close_to_tell": 1}, "mean_difference": 1.47, "mean_absolute_difference_as_percent_of_the_mean_size": 49.3}}}]}